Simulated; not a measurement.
{"formula": "Mg2HfSnN4", "space_group": "P2/m", "property": "effective masses", "method": {"name": "r²SCAN without spin–orbit coupling or phonons, as the bare bands' conductivity masses, averaged over each edge's carriers at 300 K", "program": "The DFT code and BoltzTraP2 26.3.1", "known_error": "In our tests against HSE06 with spin–orbit coupling, r²SCAN's mean masses were 8% off for the electrons of 12 semiconductors and 13% off for the holes of nine, which were mostly too light."}, "notes": ["A carrier's mass is the harmonic mean over directions.", "The distance to the next band is the least at one k-point, among the states within 0.1 eV of the edge.", "Coordinates of k are in the reciprocal axes of the conventional cell.", "The remaining notes are on the crystal's structure and ground state.", "The gap in r²SCAN is typically 20 to 30% too narrow, by our tests."], "structure": {"cell": {"a": 5.483, "b": 3.174, "c": 5.492, "beta": 109.88}, "sites": [["Mg", "1a", 0, 0, 0], ["Mg", "1e", 0.5, 0.5, 0], ["Hf", "1f", 0, 0.5, 0.5], ["Sn", "1g", 0.5, 0, 0.5], ["N", "2m", 0.2412, 0, 0.7411], ["N", "2n", 0.2554, 0.5, 0.2601]], "relaxed_in": "r²SCAN", "starting_structure": "a calculated one from the Alexandria database"}, "values": {"electron_mass_mₑ": 0.43, "electron_masses_by_direction_mₑ": {"along a": 0.22, "along b": 0.52, "normal to the ab plane": 2.0}, "electron_density_of_states_mass_mₑ": 0.7, "effective_density_of_conduction_states_at_300_K_per_cm3": 1.5e+19, "conduction_bottom_at": "zone-boundary point k = (0.5, 0.5, −0.5)", "distance_to_the_next_conduction_band_eV": 0.42, "hole_mass_mₑ": 1.0, "hole_masses_by_direction_mₑ": {"at 8° from [101]": 0.66, "along b": 1.1, "at 7° from [10−1]": 1.9}, "hole_density_of_states_mass_mₑ": 2.6, "effective_density_of_valence_states_at_300_K_per_cm3": 1e+20, "valence_top_at": "near k = (0, 0.12, 0)", "distance_to_the_next_valence_band_eV": 0.01}, "ground_state": {"method": "r²SCAN", "program": "dft", "energy_above_hull_meV_per_atom": 82, "magnetic_order": "none"}, "run_times": {"this_property": ["r²SCAN single point with band energies, 4 runs (8 atoms, 96 k-points): from 6 s (bands at 1 k-point) to 15 s (bands at 276 k-points) on 4 vCPUs (AMD EPYC), summing to 45 s.", "r²SCAN single point with band energies, 2 runs (8 atoms, 96 k-points, bands at 320 k-points): 7 to 8 s each on 16 vCPUs (AMD EPYC).", "BoltzTraP2, band interpolation and Boltzmann transport (8 atoms, 5 bands, 668 irreducible k-points): 16 s on 4 vCPUs (AMD EPYC).", "Together these used 8.1 vCPU-minutes."]}}